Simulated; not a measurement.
{"formula": "TlCu2TeCl8", "space_group": "P-1", "property": "refractive index and optical absorption", "method": {"name": "r²SCAN+rVV10 by independent particles, moved to HSE06's gap, without excitons, local fields, phonons or spin–orbit coupling", "program": "dft", "known_error": "We have no test on magnets, and in our tests on 54 other crystals with direct gaps over 1.2 eV, it missed the refractive index measured below the gap by 3% on average."}, "notes": ["The onsets share the error of HSE06's gap. In our tests on 44 magnetic insulators of 3d metals, HSE06 missed the measured gap, mostly an edge of absorption, by 0.7 eV on average, and was usually too wide.", "Coordinates of k are in the reciprocal axes of the conventional cell.", "The remaining notes are on the crystal's structure and ground state.", "r²SCAN binds monovalent Cu in halides too weakly against divalent Cu and the metal, by 0.3 to 0.5 eV for each Cu atom in our tests against measurement. So it makes the real CuCl, CuBr and CuI unstable, and halides with less Cu too stable.", "Without a U, the gap in r²SCAN+rVV10 of a compound with moments on an open d shell can be several times too narrow.", "r²SCAN+rVV10 can choose the wrong magnetic order, or give one to a crystal that really has none."], "caution": "Some of these results are doubtful; see the notes after them.", "structure": {"cell": {"a": 6.531, "b": 6.273, "c": 7.518, "alpha": 79.66, "beta": 92.6, "gamma": 99.76}, "sites": [["Tl", "1a", 0, 0, 0], ["Cu", "2i", 0.4198, 0.8499, 0.175], ["Te", "1g", 0, 0.5, 0.5], ["Cl", "2i", 0.1352, 0.4196, 0.2151], ["Cl", "2i", 0.248, 0.8734, 0.4246], ["Cl", "2i", 0.2883, 0.3261, 0.6886], ["Cl", "2i", 0.4242, 0.7905, 0.8949]], "relaxed_in": "r²SCAN+rVV10", "starting_structure": "a calculated one from the Alexandria database"}, "values": {"refractive_index_at_long_wavelengths": 2.71, "electronic_permittivity": 7.35, "refractive_index_at_589_nm": 2.5, "refractive_index_at_589_nm_by_polarisation": {"at 47° from c": 2.3, "at 31° from b": 2.35, "at 32° from a": 2.82}, "birefringence_at_long_wavelengths": 1.094, "birefringence_at_589_nm": 0.53, "abbe_number": null, "onset_of_direct_absorption_at_1_per_μm_eV": 0.76, "onset_above_band_gap_eV": 0.05, "onset_of_direct_absorption_at_10_per_μm_eV": 0.77, "direct_absorption_at_589_nm_per_μm": 1.2, "efficiency_of_an_ideal_solar_cell_0.5_μm_thick_by_direct_absorption_percent": 16.5}, "ground_state": {"method": "r²SCAN+rVV10", "program": "dft", "energy_above_hull_meV_per_atom": 63, "magnetic_order": "ferromagnetic", "kind_of_order_is_decided_in_this_method": false}, "notes_on_the_results": {"notes": ["Every transition is moved up by 0.52 eV, which makes the least direct gap 0.76 eV, as in HSE06. The band gap in HSE06 is 0.71 eV, and without phonons nothing is absorbed between the two.", "The transition across r²SCAN+rVV10's least direct gap, at a point near k = (0.5, −0.38, 0.13), is weak: its Kane energy 2|p|²/m is 0.18 eV, as a mean over polarisations. The first transition at that point whose mean Kane energy is 1 eV or more lies 2.57 eV higher. But absorption is strong just above that gap, so the transition across the least direct gap doesn't describe the edge.", "Some polarisation reaches 1 per μm at 0.76 eV, and each has done so by 1.35 eV. But they don't all reach it at once until 2.59 eV.", "Up to 8 eV, the mean ε₂, smoothed by 0.1 eV, has peaks of 8.2 at 0.8 eV, 9.5 at 3.2 eV, 4.1 at 5.0 eV and 5.2 at 6.6 eV.", "Light of 589 nm lies above the direct gap, so the index there is the real part of a complex one, which we haven't tested and which can change fast with the wavelength. The mean index rises by 0.4982 from 656 to 486 nm, for an Abbe number of 3.0, which doesn't count, since the crystal absorbs at or near those wavelengths.", "Sunlight (AM1.5G) offers 60.2 mA/cm² above the band gap of 0.71 eV, of which a film 500 nm thick on a mirror, with no reflection at its front, absorbs 42.2. With only the radiative loss of a perfect absorber with that gap, a film's efficiency would be 16.5%. That is as uncertain as the absorption near the edge.", "The shift exceeds the gap that it corrects, so the strength of the absorption near the edge is uncertain. Where that absorption is strong, the index is uncertain too, even at long wavelengths. In a magnet one shift for all transitions is crude, and those within an ion's own shell, which colour many such crystals, are missing. If p, d or f levels of Tl and Te form a band edge, spin–orbit coupling mixes them, which can brighten a weak or forbidden transition, though not one that parity forbids, and can shrink the spread between polarisations.", "The remaining notes are on the crystal's structure and ground state.", "The crystal's strongest bonds, judged by their lengths, formed layers before its relaxation, and now form a three-dimensional network.", "The magnetic order is undecided, since the lowest states are too close to rank with confidence."]}, "run_times": {"this_property": ["HSE06 single point with band energies, 3 runs (12 atoms, 30 k-points, spin-polarised): from 69 s (bands at 8 k-points) to 2.0 min (bands at 14 k-points) on 16 vCPUs (Intel Xeon), summing to 4.6 min.", "PBEsol+U single point, 2 runs (12 atoms, 12 k-points, spin-polarised): 13 s each on 4 vCPUs (Intel Xeon).", "PBEsol+U search for the lowest filling of the orbitals (12 atoms, 12 k-points, spin-polarised, light settings): 15 s on 4 vCPUs (Intel Xeon).", "r²SCAN+rVV10 single point with independent-particle optics (12 atoms, 144 k-points, 72-point k-mesh for the optics, 117 bands, k·p interpolation between the k-points, spin-polarised): 1.8 min on 16 vCPUs (Intel Xeon).", "r²SCAN+rVV10 single point with independent-particle optics (12 atoms, 144 k-points, 1 k-point for the optics, 16 empty bands, spin-polarised): 88 s on 16 vCPUs (Intel Xeon).", "Together these used 2.1 vCPU-hours."]}}